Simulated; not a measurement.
{"formula": "Sc2AgSi2", "space_group": "P4/mbm", "property": "plasma frequency and Fermi velocity", "method": {"name": "r²SCAN", "program": "The DFT code and BoltzTraP2 26.3.1", "known_error": "In our tests on 28 metals, its plasma frequencies missed the measured ones by 13% in the median and were mostly too high, most of all in the magnets Fe and FeSn, at 1.7 and 2.6 times the measured."}, "notes": ["BoltzTraP2 interpolated the bands from 120 irreducible k-points. The sums over the Fermi surface are at 300 K, without spin–orbit coupling. The plasma frequency is Drude's, unscreened. All electrons are taken to have one mean free path λ, which isn't calculated. Correlations that make electrons heavier are left out."], "structure": {"cell": {"a": 6.66, "c": 4.013}, "sites": [["Sc", "4g", 0.1736, 0.6736, 0], ["Ag", "2b", 0, 0, 0.5], ["Si", "4h", 0.3757, 0.8757, 0.5]], "relaxed_in": "r²SCAN", "starting_structure": "a calculated one from the Alexandria database"}, "values": {"plasma_frequency_eV": 3.67, "rms_fermi_velocity_1e5_m_per_s": 4.17, "resistivity_times_mean_free_path_1e-16_ohm_m2": 16.6, "lowest_plasma_frequency_eV": 3.54, "highest_plasma_frequency_eV": 3.73, "resistivity_times_mean_free_path_along_best_axis_1e-16_ohm_m2": 15.3, "resistivity_times_mean_free_path_along_worst_axis_1e-16_ohm_m2": 17.3}, "ground_state": {"method": "r²SCAN", "program": "dft", "energy_above_hull_meV_per_atom": 34, "magnetic_order": "none"}, "notes_on_the_results": {"notes": ["The plasma frequency is 3.73 eV in the ab plane and 3.54 along c, with a root mean square of 3.67. On their own k-mesh, these sums have 0.53 states per eV and atom at the Fermi level.", "The resistivity times λ is 17.3 × 10⁻¹⁶ Ω m² in the ab plane and 15.3 along c, with a harmonic mean of 16.6."]}, "run_times": {"this_property": ["r²SCAN single point with band energies (10 atoms, 250 k-points, bands at 54 k-points): 12 s on 4 vCPUs (AMD EPYC).", "r²SCAN single point with band energies, 2 runs (10 atoms, 250 k-points): 8 s (bands at 120 k-points) and 16 s (bands at 320 k-points) on 16 vCPUs (AMD EPYC).", "BoltzTraP2, band interpolation and Boltzmann transport, 2 runs (10 atoms, 7 bands): 6 s (54 irreducible k-points) and 6 s (120 irreducible k-points) on 4 vCPUs (AMD EPYC).", "Together these used 8.0 vCPU-minutes."]}}